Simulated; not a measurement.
{"formula": "LaCoRu", "space_group": "Imma", "property": "Bader charges", "method": {"name": "r²SCAN, with Bader's analysis of the density", "program": "our DFT code", "known_error": "In our tests on over 100 crystals, our DFT code's and VASP's mean charges of an element differed by 0.01 e in the median, and by about 0.3 e at most, in perchlorates, where our DFT code's match a calculation with all the electrons."}, "notes": ["A Bader charge is not an oxidation state: in a salt it's usually smaller, and in an alloy it also counts how the atoms share the space.", "Our own script averages the atoms' charges, and gives any maximum of the density on a bond between two like atoms of a non-metal or metalloid to those atoms.", "Electrons between the atoms, as in an electride, count as an atom's unless the density has a maximum there.", "The remaining notes are on the crystal's structure and ground state.", "r²SCAN puts the magnetic metals Cr, Fe and Co too low in energy beside many of their compounds, so one that has been made can seem unstable, most of all where that element is among its competing phases.", "r²SCAN can give a metal moments that are too large, or that the real one lacks, and can choose the wrong order."], "caution": "The crystal's structure or ground state is in some doubt; see the notes after the results.", "structure": {"cell": {"a": 5.518, "b": 5.816, "c": 6.825}, "sites": [["La", "4e", 0, 0.25, 0.6141], ["Co", "4a", 0, 0, 0], ["Ru", "4c", 0.25, 0.25, 0.25]], "relaxed_in": "r²SCAN", "starting_structure": "a calculated one from the Alexandria database"}, "values": {"mean_charges_e": {"La": 1.18, "Co": -0.3, "Ru": -0.88}, "mean_basin_volumes_Å3": {"La": 19.9, "Co": 15.1, "Ru": 19.7}}, "ground_state": {"method": "r²SCAN", "program": "our DFT code", "energy_above_hull_meV_per_atom": 74, "magnetic_order": "ferromagnetic"}, "notes_on_the_results": {"notes": ["The remaining notes are on the crystal's structure and ground state.", "The crystal's relaxation moved far from the starting structure."]}, "run_times": {"this_property": ["Our DFT code, r²SCAN single point with Bader charges (6 atoms, 864 k-points, spin-polarised): 33 s on 16 vCPUs (AMD EPYC)."]}}